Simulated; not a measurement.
{"property": "capture of carriers at a defect's level", "host": "monoclinic HfO₂", "formula": "HfO2", "space_group": "P2_1/c", "defect": "Lu on a site of Hf next to Sc on a site of Hf", "symbol": "Lu_Hf–Sc_Hf", "level": "(-1/-2)", "series": ["Capture at the levels of Lu_Hf–Sc_Hf in monoclinic HfO₂", "Capture at the (-1/-2) level of Lu_Hf in monoclinic HfO₂, alone and with a neighbouring defect", "Capture at the (-1/-2) level of Sc_Hf in monoclinic HfO₂, alone and with a neighbouring defect"], "method": "Every value is calculated by DFT, and not measured, in our plane-wave PAW DFT code. Each is under its method's name: the screened hybrid HSE06; DD-r²SCAN, which is r²SCAN with a share of 1/ε∞ = 0.22 of unscreened exact exchange; the middle-range hybrid HISS; or plain r²SCAN, whose gap is too narrow. The cell has 144 sites, on r²SCAN's lattice, with one mean-value k-point and smooth cutoffs centred on 510 eV (HSE06 and HISS) and 540 eV (DD-r²SCAN and r²SCAN). Each charge's start came from a search of many sites, shapes and spins in r²SCAN and HSE06, on an earlier build. HSE06 relaxed those starts. To find two states that a downhill path joins, one charge's structure is then given the other charge and relaxed. Each method relaxed both states at those spins, and followed each along the line through the minima, with closed shells kept unpolarised. Lower electronic states were searched for at both minima's structures, and not at the other points. The points take a looser SCF tolerance than the default, which moved a test's energy by under 0.2 meV. Where the carrier leaves its orbital on the defect, the difference of the two curves is extended as a straight line. Levels have Kumagai and Oba's correction (Phys. Rev. B 89, 195205), and count from that method's own band edges. The ions beyond the cell are added, as a second vibration that a point charge displaces, to the relaxation energies, Huang–Rhys factors, light, barriers and cross-sections. Cross-sections follow Alkauskas, Yan and Van de Walle (Phys. Rev. B 90, 075202), on each method's anharmonic curves. All take HSE06's electron–phonon coupling with the bands within 26 meV of the edge, uncorrected for the cell's charge, and a point charge's Sommerfeld factor at HSE06's harmonic mean mass. That analysis is by our own code. There is no spin–orbit coupling, dispersion term, vibrational entropy or narrowing of the gap by vibrations.", "lab_check": {"result": "This kind missed most of the marks that were set before it was compared with measurements. Only its levels passed. The figures are HSE06's, mostly for Si, Ge and GaN, and no gate oxide or silicon nitride was checked.", "levels": "Passed in HSE06 and DD-r²SCAN, and missed in the other two. 55 of 57 were found, and missed by 0.13 eV on average (10% of the gap), and by up to 0.67. DD-r²SCAN's missed by 0.13, HISS's by 0.18 and r²SCAN's by 0.28. Differences within a host missed by 0.14 eV, which is 90% of their mean size, though those over 0.2 eV had the right sign in 93% of pairs. The only three in oxides (Ga₂O₃ and ZnO) were all about 0.4 eV too shallow (34 to 71% of their depth). HSE06's gaps of GaN and AlN are 8% too narrow, and the other hybrids' 5 to 16% too wide. Oxides' gaps may be further off.", "relaxation_energies": "Missed. 20 were too large by 0.17 eV on average (53% of the measured mean), as an offset and not a factor, and the other hybrids' were larger still. In GaN about 0.07 eV of that comes from how the measured ones are defined. Changes within a host were good to 28%, and those over 0.1 eV had the right sign in 96% of pairs. Ten phonon energies were 37% too low, largely as they leave out the ions beyond the cell.", "light": "Missed. All 16 energies were too low, by 0.45 eV on average (17%; DD-r²SCAN's missed by 12% and HISS's by 11%) and by up to 1.3 in ZnO, though changes over 0.2 eV within a host all had the right sign. Ten widths in GaN were within 11% on average, but their order was unreliable.", "cross_sections": "Missed badly. 30 of 44 got a value. The 16 that release under three times their relaxation energy were off by a median factor of 10, and by up to 10⁵. The other 14 were off by a median factor of about 6,000, and by up to 10¹⁰ or more, nearly all too low, as were all 7 at attractive centres.", "barriers": "Missed. The cross-sections' own had a value for only 11, which missed by 0.02 eV on average, or as much as their size. Of the 16 classical barriers on the curves, 8 were under 0.1 eV, and the rest were 0.12 to 2.3 eV. So a high barrier or a small cross-section here doesn't show that the real capture is slow."}, "known_error": "A random sample, of 69 levels of 25 defects, was repeated in HSE06 in a cell about twice as large, at one k-point. In gaps over 2 eV the levels moved by 0.3% of the gap on average, the relaxation energies by 1.5% of their mean and the barriers by 5% of theirs. In narrower gaps those were 1.3%, 7% and 27%, the last mostly in a few cases. Cross-sections typically moved under twofold, but at worst by over 10⁵ (in Ge). By the later, fuller set of those repeats, about one in nine distances between the minima, and one in seven Huang–Rhys factors, moved by 10% or more. Searching 26 crossings in all coordinates changed their barriers by about 20% of their mean, and lowered 5 by over 0.1 eV. In a small cell, VASP's HSE06 repeated 172 sums of the two relaxation energies to 0.3% of their mean in the wider gaps, and to 0.5% in the narrower. In one more it ended in another electronic state, and was 55% higher. A barrier that rests on an extended curve is rough. Searching 61 defects again, with three times the random moves, found a lower state at 7 of their 183 stable charges (4%).", "definitions": "Q is the mass-weighted distance along the straight line from the higher charge's minimum (x = 0) to the lower's (x = 1). A charge's relaxation energy is its energy at the other's structure above its own minimum. Its phonon energy is from the cell's curvature along Q about that minimum, and its Huang–Rhys factor counts the phonons in its relaxation. A barrier on the curves is the least classical energy at which the two states meet, with the carrier at its band's edge. Tunnelling or a crossing off the line can make a real activation energy far lower, and a repulsive centre's field adds to it. Marcus's is (released − λ)²/4λ, for the mean relaxation energy λ, where the two are within twofold. A capture is inverted if it releases more than the final charge's relaxation energy. Light's energies are vertical ones, between the level and that band's edge. They're given where they lie in the gap and both charges keep the carrier on the defect, and don't show that it glows. A width is at half height, for a Gaussian. It takes one vibration along the line for all those in the cell, and so is narrower than they would give wherever soft and stiff ones both take part. A cross-section is for direct capture by many phonons alone, into one final structure, and is the coefficient over √(3kT/m), with the density-of-states mass. It leaves out capture through excited or hydrogen-like states, other vibrations, Auger capture and light, so a real one can be far larger. The carrier is taken to be in its band, though many oxides trap holes by themselves. A host's atom between the sites, with an empty site beside it, has sometimes just swung aside by about 1 Å, with its bonds whole. A small v is a vacancy.", "notes_with_values_in_HSE06_unless_they_name_another_method": ["In this host HSE06 traps a hole with no defect, about 0.11 eV from its band's edge. So a defect binds one only by as much as its level is deeper than that.", "Some of these results are doubtful; see the notes after them."], "band_gap_eV": {"HSE06": 5.72, "DD-r²SCAN": 6.58, "HISS": 6.58, "r²SCAN": 4.59}, "level_above_valence_band_eV": {"DD-r²SCAN": 1.47, "HISS": 1.54, "r²SCAN": 0.35}, "distance_between_the_minima_u½Å": {"HSE06": 2.72, "DD-r²SCAN": 2.81, "HISS": 2.89, "r²SCAN": 1.69}, "longest_move_of_an_atom_Å": {"HSE06": 0.17, "DD-r²SCAN": 0.18, "HISS": 0.18, "r²SCAN": 0.11}, "part_of_each_relaxation_energy_from_ions_beyond_the_cell_eV": 0.28, "states": [{"charge": -1, "net_spin_μB": 1, "structure_in_HSE06": "One Sc lies on a 7-fold site of Hf, with 7 O at 2.05 to 2.24 Å. One Lu lies on a 7-fold site of Hf, with 7 O at 2.13 to 2.32 Å. Those two atoms are 4.15 Å apart.", "relaxation_is_a_rough_one_from_an_extended_curve_in": "HSE06, DD-r²SCAN and r²SCAN", "relaxation_energy_eV": {"HSE06": 0.98, "DD-r²SCAN": 1.21, "HISS": 1.36, "r²SCAN": 0.47}, "phonon_energy_meV": {"HSE06": 31, "DD-r²SCAN": 32, "HISS": 33, "r²SCAN": 22}, "Huang_Rhys_factor": {"HSE06": 26.0, "DD-r²SCAN": 32.0, "HISS": 36.0, "r²SCAN": 12.0}}, {"charge": -2, "net_spin_μB": 0, "structure_in_HSE06": "One Sc lies on a 7-fold site of Hf, with 7 O at 1.99 to 2.35 Å. One Lu lies on a 7-fold site of Hf, with 7 O at 2.12 to 2.34 Å. Those two atoms are 3.89 Å apart.", "relaxation_energy_eV": {"HSE06": 1.29, "DD-r²SCAN": 1.37, "HISS": 1.45, "r²SCAN": 0.74}, "phonon_energy_meV": {"HSE06": 35, "DD-r²SCAN": 35, "HISS": 36, "r²SCAN": 37}, "Huang_Rhys_factor": {"HSE06": 32.0, "DD-r²SCAN": 34.0, "HISS": 36.0, "r²SCAN": 16.0}}], "electron_capture": {"reaction": "Lu_Hf–Sc_Hf(-1) + e⁻ → Lu_Hf–Sc_Hf(-2)", "centre": "repulsive", "energy_released_eV": {"HSE06": 4.75, "DD-r²SCAN": 5.11, "HISS": 5.03, "r²SCAN": 4.23}, "barrier_rests_on_an_extended_curve_in": "r²SCAN", "barrier_on_the_curves_eV": {"DD-r²SCAN": "over 2.5", "HISS": "over 2.5"}, "Marcus's_barrier_eV": {"HSE06": "over 2.5", "DD-r²SCAN": "over 2.5", "HISS": 2.34, "r²SCAN": "over 2.5"}, "emitted_light_eV": {"HSE06": 3.46, "DD-r²SCAN": 3.73, "HISS": 3.58, "r²SCAN": 3.5}, "its_width_at_0_K_eV": {"HSE06": 0.57, "DD-r²SCAN": 0.57, "HISS": 0.58, "r²SCAN": 0.53}, "absorbed_light_that_frees_the_carrier_eV": {"HISS": 6.39}, "doubts_on_the_cross_section": "In HSE06 the capture releases over three times its relaxation energy, where one vibration gives far too little, and other routes usually take over.", "direct_multiphonon_cross_section_at_300_K_cm²": {"HSE06": "under 1e-24", "DD-r²SCAN": "under 1e-24", "HISS": "under 1e-24", "r²SCAN": "under 1e-24"}, "in_HSE06": {"coupling_eV_per_u½Å": 0.0044, "coupling_taken_at": "Lu_Hf–Sc_Hf(-1)", "Sommerfeld_factor_at_300_K": 0.009}}, "hole_capture": {"reaction": "Lu_Hf–Sc_Hf(-2) + h⁺ → Lu_Hf–Sc_Hf(-1)", "centre": "attractive", "energy_released_eV": {"DD-r²SCAN": 1.47, "HISS": 1.54, "r²SCAN": 0.35}, "barrier_rests_on_an_extended_curve_in": "HSE06, DD-r²SCAN, HISS and r²SCAN", "barrier_on_the_curves_eV": {"HSE06": 0.0, "DD-r²SCAN": 0.02, "HISS": 0.01, "r²SCAN": 0.01}, "Marcus's_barrier_eV": {"HSE06": 0.01, "DD-r²SCAN": 0.01, "HISS": 0.0, "r²SCAN": 0.03}, "emitted_light_eV": {"HISS": 0.19}, "absorbed_light_that_frees_the_carrier_eV": {"HSE06": 2.26, "DD-r²SCAN": 2.85, "HISS": 3.0, "r²SCAN": 1.09}, "doubts_on_the_cross_section": "A value over 1.4e-14 cm² passes what s-wave scattering allows at 300 K, so it only shows that the capture is very fast.", "direct_multiphonon_cross_section_at_300_K_cm²": {"HSE06": 4.5e-12, "DD-r²SCAN": 2.8e-12, "HISS": 3.7e-12, "r²SCAN": 1.7e-12}, "its_range_among_the_hybrids_in_decades": 0.2, "in_HSE06": {"coupling_eV_per_u½Å": 0.069, "coupling_taken_at": "Lu_Hf–Sc_Hf(-1)", "Sommerfeld_factor_at_300_K": 30.0, "coefficient_at_300_K_cm³_per_s": 3e-05, "cross_section_cm²": {"150 K": 1e-11, "450 K": 2.7e-12}, "its_activation_energy_near_300_K_eV": -0.03}}, "agreement_between_methods": {"the_level_lies": {"in the gap's lower half": "HSE06, DD-r²SCAN, HISS and r²SCAN"}, "the_lower_barrier_on_the_curves_is": {"the hole's": "HSE06, DD-r²SCAN, HISS and r²SCAN"}, "the_electron's_capture_is": {"inverted": "HSE06, DD-r²SCAN, HISS and r²SCAN"}, "the_hole's_capture_is": {"not inverted": "HSE06 and r²SCAN", "inverted": "DD-r²SCAN and HISS"}, "range_of_λ_among_the_hybrids_as_percent_of_its_mean": 21}, "atoms_in_HSE06": {"orbital_that_takes_the_carrier": "By Löwdin's projections at x = 0.5 and one k-point, which can make like atoms differ, it has 62% on O2 (mostly p), 7% on O1 (mostly p) and 6% on O13 (mostly p), and 3% on the half of the atoms that is furthest from the defect.", "bonds_and_near_distances_that_change_most_Å_from_-1_to_-2": ["Hf1–O2 2.202 → 2.031", "O8–Sc1 2.213 → 2.345", "O3–Sc1 2.109 → 2.226", "O2–Sc1 2.100 → 1.986", "O2–Lu1 2.231 → 2.117", "O9–Lu1 2.235 → 2.326"], "columns": "atom | place at x = 0, in Å from the defect's middle | move to x = 1, in Å | moments at x = 0 and 1, in μB | Bader charges likewise", "nearest_atoms": ["Sc1 | -1.54 -1.37 0.23 | 0.16 0.07 0.02 | 0.00 0.00 | 2.17 2.17", "Lu1 | 1.54 1.37 -0.23 | -0.06 -0.07 0.03 | 0.01 0.00 | 2.23 2.23", "O1 | -0.23 -2.77 -0.50 | -0.03 -0.10 0.01 | 0.05 0.00 | -1.34 -1.36", "O2 | 0.23 -0.28 0.51 | 0.08 -0.03 0.04 | 0.78 0.00 | -0.84 -1.36", "O3 | -3.04 -2.46 1.23 | 0.02 0.02 0.00 | 0.00 0.00 | -1.41 -1.42", "O4 | -0.34 2.35 -0.48 | 0.01 0.06 -0.04 | 0.02 0.00 | -1.36 -1.37", "O5 | -2.11 0.16 -1.22 | 0.02 0.02 0.00 | 0.00 0.00 | -1.41 -1.41", "O6 | -0.68 -1.98 2.15 | 0.00 -0.01 0.02 | 0.01 0.00 | -1.35 -1.36", "O7 | 2.19 2.83 1.26 | -0.01 -0.02 0.01 | 0.00 0.00 | -1.41 -1.42", "O8 | -2.60 -2.39 -1.42 | 0.01 0.01 -0.02 | 0.00 0.00 | -1.41 -1.41", "O9 | 2.63 2.90 -1.44 | 0.00 0.00 0.01 | 0.00 0.00 | -1.41 -1.41", "O10 | 0.71 0.60 -2.16 | 0.01 0.02 -0.03 | 0.01 0.00 | -1.36 -1.36", "O11 | -2.52 0.26 1.43 | -0.01 0.02 0.01 | 0.01 0.00 | -1.40 -1.41", "O12 | 3.12 0.13 -1.25 | -0.01 -0.01 0.00 | 0.00 0.00 | -1.42 -1.42", "O13 | -0.11 0.64 3.04 | -0.02 0.00 0.09 | 0.05 0.00 | -1.35 -1.37"]}, "curves_in_HSE06": {"columns": "x | Q in u½Å | the cell's energy in eV above its own minimum, of Lu_Hf–Sc_Hf(-1) | of Lu_Hf–Sc_Hf(-2). Brackets mark a point that the curve leaves out, as one charge's electrons are changing their state there or before it, and a dash one that wasn't obtained.", "points": ["-1.69 | -4.60 | 2.602 | 6.674", "-1.25 | -3.39 | 1.402 | 4.733", "-0.82 | -2.23 | 0.603 | 3.175", "-0.41 | -1.11 | 0.148 | 1.947", "0.00 | 0.00 | 0.000 | 1.008", "0.25 | 0.68 | 0.053 | 0.578", "0.50 | 1.36 | 0.204 | 0.262", "0.75 | 2.04 | 0.418 | 0.067", "1.00 | 2.72 | (0.594) | 0.000", "1.36 | 3.71 | (0.797) | 0.150", "1.72 | 4.68 | (1.247) | 0.614", "2.08 | 5.65 | – | 1.417", "2.44 | 6.62 | – | 2.620"]}, "host_crystal": {"primitive_cell_Å": ["5.1136 0.0000 -0.0068", "0.0000 5.1816 0.0000", "-0.8647 0.0000 5.2237"], "supercell_matrix": [[-1, 2, -1], [1, 2, 1], [2, -1, -1]], "nearest_image_Å": 12.4, "means_over_directions_in_r²SCAN": {"optical_permittivity": 4.55, "static_permittivity": 17.6, "mean_longitudinal_optical_phonon_meV": 83}, "masses_of_one_band_and_valley_in_HSE06": {"electron": {"density_of_states": 1.6, "harmonic_mean": 1.3}, "hole": {"density_of_states": 3.1, "harmonic_mean": 2.7}}}, "notes_on_the_results": {"notes_with_values_in_HSE06_unless_they_name_another_method": ["Lu_Hf–Sc_Hf(-1) is never the lowest charge (a negative U), by at least 0.06 eV: 0 and -2 are equal at 0.97 eV from the valence band's edge.", "This Lu_Hf–Sc_Hf(-2) lies 0.06 eV above the lowest that was found at that charge. The level between the two charges' lowest states is at 0.91 eV from the valence band's edge.", "In the search for starts this pair at -2 lay above its separated parts at every Fermi level, so there it isn't bound, and would last only while they can't move."]}, "run_times": ["HSE06 relaxation and search for lower electronic states in our DFT code, 3 runs (144 atoms): 29 to 41 s each on one H100.", "HSE06 in our DFT code: both charges' relaxations, the points of both curves, and the searches for lower electronic states (144 atoms): 248 s on one H100.", "HSE06 relaxation of the perfect supercell, and band edges in the primitive cell, in our DFT code (144 atoms): 19 s on one H200.", "HSE06 electron–phonon couplings with the band edges in our DFT code (144 atoms): 185 s on one H100.", "DD-r²SCAN in our DFT code: both charges' relaxations, the points of both curves, and the searches for lower electronic states (144 atoms): 289 s on one H100.", "DD-r²SCAN relaxation of the perfect supercell, and band edges in the primitive cell, in our DFT code (144 atoms): 17 s on one H200.", "HISS in our DFT code: both charges' relaxations, the points of both curves, and the searches for lower electronic states (144 atoms): 312 s on one H100.", "HISS relaxation of the perfect supercell, and band edges in the primitive cell, in our DFT code (144 atoms): 49 s on one H200.", "r²SCAN in our DFT code: both charges' relaxations, the points of both curves, and the searches for lower electronic states (144 atoms): 1,072 s on 32 vCPUs (Intel Xeon 6975P-C).", "r²SCAN relaxation of the perfect supercell, and band edges in the primitive cell, in our DFT code (144 atoms): 20 s on 32 vCPUs (AMD EPYC)."]}